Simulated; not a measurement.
{"fragment": "Ru(tmm)(CO)2", "formula": "RuC6H6O2", "abbreviations": {"tmm": "trimethylenemethane, C4H6"}, "face": "Ru(10-11)", "about": "Part of a network of reactions for the thermal atomic layer deposition of Ru on itself. The slab was cut from the crystal at rev-vdW-DF2's lattice (a = 2.711, c = 4.276 Å), and is 6.5 Å thick, with its lowest 50% of atoms held. In rev-vdW-DF2 its surface energy is 10% above that of the lowest face that was tried, (0001). In rev-vdW-DF2's tests of this slab with Cl, CO and an adatom, a finer k-mesh than the energies' moved an energy of adsorption by up to 0.02 eV (1.0%), a wider cell (where the site was the same) by 0.008 eV (0.4%), and more held layers by 0.09 eV (4.8%), where the percentages are of those energies' mean size.", "method": "Plane-wave PAW DFT. rev-vdW-DF2 made the structures and vibrations, from starts that learned potentials proposed, and r²SCAN+rVV10, optB88-vdW and RPBE are single points on those structures. optB88-vdW is close kin to rev-vdW-DF2, so their agreement shows little, and RPBE has no dispersion, so it binds large fragments too weakly. A star marks what is adsorbed. Each fragment is alone in its cell on a clean face, where a film that grows is crowded and rough. Energies are electronic, with no zero-point energy unless they say so. The slab is Ru56, with its lowest 28 atoms held, in a cell of 0.93 nm² by 22.5 Å, with a dipole correction. Its k-mesh is 2×2 shifted for structures and 3×3 for energies, which are extrapolated from a Gaussian smearing of 0.2 eV. Each energy had a search for lower electronic states. rev-vdW-DF2's also tested for a magnet, and the other methods have spin only where it found one. Free molecules and solids were relaxed in rev-vdW-DF2 too, in cells and meshes of their own, and each method has one cutoff for them and the slab. Atoms count as bonded within 1.22 times the sum of their covalent radii plus 0.1 Å, and hollows of different stacking aren't told apart. Wavenumbers are with the slab held still, so by the reduced mass the stretch of a bond to one of its atoms is too low, by up to about half where that atom is much the lighter.", "search": "The learned potential PET-MAD relaxed 112 starts, which were made by docking it at random sites. It then tried 96 changes to the lowest. Another learned potential relaxed 144 more starts. DFT relaxed 5 of the proposed structures.", "known_errors": ["Against 9 binding energies of H, O and small molecules on Ru, Rh and Ir, derived from measurements, the mean absolute error was 0.33 eV (29% of the mean size) in rev-vdW-DF2, 0.49 (43%) in r²SCAN+rVV10, 0.33 (29%) in optB88-vdW and 0.29 (25%) in RPBE. In rev-vdW-DF2, all of them were too strong. RPBE's error is mostly that of NH₃ and two alkanes, which it binds too weakly or not at all. In rev-vdW-DF2, 7 differences between them of over 0.2 eV (0.61 on average) were 25% off, and 100% had the right sign. So rev-vdW-DF2 missed our pass mark (0.2 eV and 25%, with differences under 50% off and 85% right in sign). Trends between faces are barely tested. No measured case had a halogen, a precursor or a large ligand, or was on Mo or a compound.", "In all 26 whole reactions that were checked against tabulated enthalpies (of metal halides, carbonyls and RuO₄), all four methods put the way from the gaseous precursor to the film too far uphill, by a mean 1.6 to 1.9 eV a molecule (47% to 57% of the mean size). Their spread doesn't show this error, and how it's shared among the steps is unknown.", "A random 75 early fragments were searched again, about three times as hard and from another seed. In rev-vdW-DF2 that found a state over 0.1 eV lower (3% of a mean formation energy) in 6 of them, by at most 0.8 eV. The larger ones among them had had about 50 to 65 starts on PET-MAD, where later ones have 112."], "first_starts_that_became_something_else_on_PET-MAD": {"Ru(tmm)(CO)* + CO*": 6, "Ru(CH2C(CH)CH2)(CO)2* + H*": 1}, "formation_energy_eV": {"reaction": "Ru(solid) + 6 CH4(g) + 2 H2O(g) → Ru(tmm)(CO)2* + 11 H2(g)", "rev-vdW-DF2": 4.54, "r²SCAN+rVV10": 5.02, "optB88-vdW": 4.49, "RPBE": 7.29, "range": "2.80 eV, 52% of their mean size (0.53 eV without RPBE)", "signs": "agree"}, "in_rev-vdW-DF2": {"bonded": "Ru to 4 Ru; C to 1 Ru (×3); C to 2 Ru; O to 2 Ru", "bonds_to_the_slab_Å": {"Ru1–Ru(s)": [2.62, 2.65, 2.66, 2.66], "C2–Ru(s)": [2.15], "C6–Ru(s)": [2.15], "C9–Ru(s)": [2.18], "C12–Ru(s)": [2.04, 2.05], "O13–Ru(s)": [2.25, 2.29]}, "own_bonds_Å": {"C2–C5": 1.45, "C5–C6": 1.46, "Ru1–C9": 2.38, "C5–C9": 1.47, "Ru1–H11": 2.0, "C9–H11": 1.15, "Ru1–C12": 2.05, "C12–O13": 1.31, "Ru1–C14": 1.88, "C14–O15": 1.16}, "bader_charge_e": -1.1, "bader_charges_e": {"Ru1": 0.42, "C2": -0.15, "C5": -0.05, "C6": -0.16, "C9": -0.23, "C12": 0.24, "O13": -1.04, "C14": 0.84, "O15": -1.12}, "work_function_eV": {"clean": 5.2, "with_it": 4.97}, "d_band_centre_of_the_bonded_atoms_when_clean_eV": -1.38, "largest_move_of_a_slab_atom_Å": 0.13, "wavenumbers_cm-1": "34 52 95 122 132 140 155 172 231 249 335 370 380 386 399 412 430 439 463 474 521 587 641 681 703 826 906 936 983 991 1002 1107 1136 1245 1281 1350 1394 1407 1912 2456 2901 2912 3014 3017 3022", "poses_and_their_eV_above_it_on_the_structures_mesh": [["Ru to 4 Ru; C to 1 Ru (×3); C to 2 Ru; O to 2 Ru", 0.0], ["Ru to 4 Ru; C to 1 Ru (×3); C to 3 Ru; O to 1 Ru", 0.04], ["Ru to 4 Ru; C to 1 Ru (×3); C to 2 Ru", 0.33], ["Ru to 4 Ru; C to 1 Ru (×2); C to 2 Ru", 0.78]], "structure_Å": "Ru1 0.00 0.00 1.72; C2 -3.91 -0.19 1.90; H3 -3.40 0.67 2.35; H4 -4.97 -0.24 2.21; C5 -3.21 -1.46 1.99; C6 -3.96 -2.70 1.91; H7 -3.49 -3.58 2.36; H8 -5.02 -2.61 2.21; C9 -1.77 -1.50 2.26; H10 -1.42 -2.44 2.70; H11 -1.45 -0.63 2.93; C12 -0.07 1.99 1.23; O13 -0.03 3.26 1.58; C14 1.38 -0.14 3.00; O15 2.27 -0.20 3.74; Ru(s) 1.13 -1.42 -0.22; Ru(s) 1.16 1.28 -0.25; Ru(s) -1.56 1.32 0.01; Ru(s) -1.47 -1.50 0.10; Ru(s) -3.78 -0.07 -0.24; Ru(s) -3.78 -2.81 -0.24; Ru(s) 1.15 3.96 -0.25; Ru(s) -1.55 3.99 0.08"}, "run_times": ["a search for a fragment's poses with the learned potential PET-MAD (71 atoms): 1,087 s on 16 vCPUs (Intel Xeon).", "relaxations with a learned potential, and not DFT (71 atoms): 24 s on one shared H100.", "rev-vdW-DF2 relaxation of a slab, 6 runs (56 to 71 atoms): 27 to 281 s each on 16 vCPUs (AMD EPYC, Intel Xeon).", "rev-vdW-DF2 single point on a slab, with a search for lower electronic states, 4 runs (56 to 71 atoms): 19 to 437 s each on 16 vCPUs (AMD EPYC, Intel Xeon).", "r²SCAN+rVV10 single point on a slab, with a search for lower electronic states, 2 runs (56 to 71 atoms): 134 to 275 s each on 16 vCPUs (AMD EPYC, Intel Xeon).", "optB88-vdW single point on a slab, with a search for lower electronic states, 2 runs (56 to 71 atoms): 45 to 58 s each on 16 vCPUs (AMD EPYC, Intel Xeon).", "RPBE single point on a slab, with a search for lower electronic states, 2 runs (56 to 71 atoms): 65 to 69 s each on 16 vCPUs (AMD EPYC, Intel Xeon).", "rev-vdW-DF2 force constants of an adsorbate by finite differences in the DFT code, 3 runs (71 atoms): 363 to 584 s each on 16 vCPUs (AMD EPYC, Intel Xeon)."]}